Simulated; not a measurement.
{"formula": "CsTbCdSe3", "space_group": "Cmcm", "property": "the band gap in LAK, TASK, mTASK or HLE17, semilocal stand-ins for a hybrid", "method": {"name": "a meta-GGA made for gaps, starting from the crystal as relaxed in r²SCAN+rVV10", "program": "VASP 6.6.1", "settings": {"functional": "TASK"}, "run_in": "TASK", "in_general": "Each meta-GGA is self-consistent on the ground state's structure and magnetic order, without spin–orbit coupling. Against measured gaps, our mean signed errors for s–p semiconductors and for insulators over 4.5 eV were: TASK +0.1 and −0.5 eV, mTASK +0.4 and +0.5, LAK −0.2 and −2.4, HLE17 −0.3 and −1.7, and r²SCAN −0.6 and −2.5. All were low for oxides with empty d shells, and TASK averaged −0.7 in oxides and fluorides. VASP gives the levels, and our own scripts find the band edges. Any check in GPAW calls Libxc through a wrapper of our own for LAK and HLE17, and makes some of its PAW files afresh.", "caveats": ["Our PAW files hold the 4f electrons of Tb in the core, as those of a trivalent ion, so its 4f moments and levels are left out unless a method treats that shell by name."]}, "values": {"band_gap_in_TASK_in_eV": 3.65, "excess_of_the_least_direct_gap_over_the_band_gap_in_TASK_in_eV": 0}, "structure": {"cell": {"a": 4.254, "b": 15.818, "c": 11.094}, "sites": [["Cs", "4c", 0, 0.257, 0.25], ["Tb", "4a", 0, 0, 0], ["Cd", "4c", 0, 0.5427, 0.25], ["Se", "4c", 0, 0.9405, 0.25], ["Se", "8f", 0, 0.3787, 0.5449]], "relaxed_in": "r²SCAN+rVV10", "starting_structure": "a measured one from the Crystallography Open Database"}, "notes_on_the_results": {"notes": ["Band gap in TASK, by VASP, on the structure that r²SCAN+rVV10 gave: 3.65 eV, direct, at Γ.", "Band gap in r²SCAN+rVV10 itself, by our DFT code in the ground state: 2.61 eV, indirect, from Γ to the zone-boundary point k = (0, 1, 0). Here k is in the reciprocal axes of the conventional cell."]}, "run_times": {"this_calculation": ["VASP, TASK ground state and band-edge search (12 atoms, 24 k-points): 4.2 min on 16 vCPUs (AMD EPYC)."]}}